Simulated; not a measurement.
{"formula": "NpCl3", "space_group": "P6_3/m", "property": "orbital make-up of the electronic states", "method": {"name": "r²SCAN+U (U = 1 eV on Np), with Löwdin's projections of the states", "program": "dft", "known_error": "We haven't tested it with a U on an f shell, and without a U another choice of orbitals often changes a share by 10 to 60% of itself, and typically moves a centre by 0.1 eV, or by 0.3 for an early metal's d and 0.7 for a metal's p."}, "notes": ["The DFT code projects the states on free atoms' orbitals, made orthogonal by Löwdin's method, and our own script averages over energy, so counts and shares are approximate.", "A shell's centre is the mean energy of the middle 80% of its filled states, over all its element's atoms, and its marks are the means around their 10% and 90% points. Its count includes its share of the bonds, so a formally empty shell has one too.", "Energies are from the valence-band top, and states are counted down to −12 eV, or −17 for Np 6d and Cl 3p. A shell may have gaps between its marks, so its centre is a mean and needn't be a level. Weight in a distant band can pull a mark far out, and the centre too.", "The U lowers the filled states of the shell that it acts on and raises the empty ones, so these figures depend on its size.", "In reality the 5f states of Np are much changed by spin–orbit coupling and by correlation, which are left out, so their figures are only a rough guide.", "The shares of the highest filled and the lowest empty state are means over any states that are degenerate with them. Those within 0.3 eV can differ, since a flatter band nearby can outweigh that state.", "The rest of the states lies in shells that aren't named, such as most elements' outer s, or in no orbital, as between the atoms. Most metals' empty p shells aren't projected on, so their neighbours' counts and shares take in part of that weight.", "The d shell of Np is wide enough to take in part of the neighbours' states, so its weight in the filled states can be too high.", "The remaining notes are on the crystal's structure and ground state.", "The ground state's moments on neptunium are the spins alone, without the orbital moments that spin–orbit coupling brings. The real moments on neptunium, and their order, may be quite different, or they may vanish.", "With spin–orbit coupling a gap in r²SCAN+U is usually too narrow, so it needn't be nearer the real one than the gap without.", "r²SCAN+U can choose the wrong magnetic order, or give one to a crystal that really has none."], "caution": "The crystal's structure or ground state is in some doubt; see the notes after the results.", "values": {"filled_shells": {"Np 6d": {"electrons_per_atom": 1.6, "centre_eV": null, "lower_mark_eV": null, "upper_mark_eV": -2.5}, "Np 5f": {"electrons_per_atom": 4.2, "centre_eV": -0.32, "lower_mark_eV": -1.6, "upper_mark_eV": -0.1}, "Cl 3p": {"electrons_per_atom": 5.3, "centre_eV": -3.13, "lower_mark_eV": -4.5, "upper_mark_eV": -2.0}}, "shares_within_0.3_eV_of_the_valence_band_top_percent": {"Np 5f": 91, "Cl 3p": 8, "Np 6d": 1}, "shares_within_0.3_eV_of_the_conduction_band_bottom_percent": {"Np 5f": 92, "Np 6d": 5, "Cl 3p": 2, "the rest": 1}, "shares_of_the_highest_filled_state_percent": {"Np 5f": 85, "Cl 3p": 11, "Np 6d": 4}, "shares_of_the_lowest_empty_state_percent": {"Np 5f": 72, "Np 6d": 19, "Cl 3p": 2, "the rest": 7}, "other_spins_edge_below_the_valence_band_top_eV": 1.63, "other_spins_edge_above_the_conduction_band_bottom_eV": 0.74, "top_and_bottom_have_opposite_spins": false}, "structure": {"cell": {"a": 7.478, "c": 4.302}, "sites": [["Np", "2c", "1/3", "2/3", 0.25], ["Cl", "6h", 0.3894, 0.0853, 0.25]], "relaxed_in": "r²SCAN+U (U = 1 eV on Np)", "starting_structure": "a measured one from the Crystallography Open Database"}, "ground_state": {"method": "r²SCAN+U", "program": "dft", "energy_above_hull_meV_per_atom": 0, "magnetic_order": "ferromagnetic"}, "notes_on_the_results": {"notes": ["Part of Np 6d lies far down, among the s bands, which pull its lower mark down to −15.2 eV, and can pull its centre too, which comes out at −5.67 eV, so neither is given as a value.", "The remaining notes are on the crystal's structure and ground state.", "An order of the f orbitals shifts atoms by up to 0.01 Å, which is averaged out in the structure that is given.", "The electrons with a U may settle in several states, and this is the lowest that a search found in this cell."]}, "run_times": {"this_property": ["r²SCAN+U single point with density of states (8 atoms, 96 k-points, 1,053-point k-mesh for the density of states, spin-polarised): 32 s on 16 vCPUs (AMD EPYC)."]}}